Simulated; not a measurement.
{"formula": "CaFeSi2O6", "space_group": "C2/c", "property": "altermagnetism and spin splitting", "method": {"name": "r²SCAN+U (U = 2.5 eV on Fe)", "program": "dft", "known_error": "Its classing of a given order agreed with a second analysis for all 137 antiferromagnets in our tests, so it is as sure as the calculated order and structure."}, "notes": ["The remaining notes are on the crystal's structure and ground state.", "In our tests on oxides, the gap in r²SCAN with a U missed measured ones by 0.5 eV on average, and was about as often too wide as too narrow.", "r²SCAN+U can choose the wrong magnetic order, or give one to a crystal that really has none."], "values": {"is_altermagnet": false, "largest_spin_moment_within_a_sphere_μB": 3.48}, "structure": {"cell": {"a": 9.85, "b": 9.031, "c": 5.256, "beta": 104.67}, "sites": [["Ca", "4e", 0, 0.1999, 0.25], ["Fe", "4e", 0, 0.5911, 0.25], ["Si", "8f", 0.2118, 0.0927, 0.7658], ["O", "8f", 0.1199, 0.4085, 0.1545], ["O", "8f", 0.1359, 0.2461, 0.6751], ["O", "8f", 0.15, 0.0199, 0.0061]], "relaxed_in": "r²SCAN+U (U = 2.5 eV on Fe)", "starting_structure": "a measured one from the Crystallography Open Database"}, "ground_state": {"method": "r²SCAN+U", "program": "dft", "energy_above_hull_meV_per_atom": 0, "magnetic_order": "antiferromagnetic"}, "notes_on_the_results": {"notes": ["In the calculated order, spins are parallel out to 5.26 Å, and opposed in all of the Fe–Fe pairs at 5.73 Å and in all at 6.68 Å. The real crystal's pattern can be another.", "It isn't an altermagnet, since a translation takes one spin's atoms to the other's, which makes the two spins' bands the same at every k-point. None of the orders that were searched is one."]}}